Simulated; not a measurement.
{"formula": "NaLaRhH5", "space_group": "P4/nmm", "property": "spin–orbit splittings at the band edges", "method": {"name": "r²SCAN with spin–orbit coupling", "program": "dft", "known_error": "In our tests on 11 semiconductors with no atom heavier than tellurium, r²SCAN's split-off energies were typically 5% under the measured ones (in Carrier and Wei, arXiv:cond-mat/0403409), while its gaps are usually too narrow, and its spin splittings have had only one test against measurement (Sakano et al., arXiv:1205.3005)."}, "notes": ["The bands, and so the gap, were made self-consistent with spin–orbit coupling, with no atom moved.", "The crystal has an inversion, which with time reversal keeps every level twofold, so no band's spins are split.", "Coordinates of k are in the reciprocal axes of the conventional cell."], "caution": "The crystal's structure or ground state is in some doubt; see the notes after the results.", "values": {"r²SCAN_gap_without_the_coupling_eV": 0.37, "r²SCAN_gap_with_the_coupling_eV": 0.38, "valence_top_at": "near k = (0.49, 0.49, 0.5)", "conduction_bottom_at": "Γ", "valence_spin_splitting_meV": 0, "valence_spin_splitting_coefficient_α_eV_Å": 0, "conduction_spin_splitting_meV": 0, "conduction_spin_splitting_coefficient_α_eV_Å": 0}, "structure": {"origin_choice": 2, "cell": {"a": 5.197, "c": 7.561}, "sites": [["Na", "2a", 0.75, 0.25, 0], ["La", "2b", 0.75, 0.25, 0.5], ["Rh", "2c", 0.25, 0.25, 0.2648], ["H", "2c", 0.25, 0.25, 0.0427], ["H", "8j", 0.0231, 0.0231, 0.2615]], "relaxed_in": "r²SCAN", "starting_structure": "a calculated one, made by putting other elements into a structure from the Materials Project or the Crystallography Open Database and relaxing it with the learned potential PET-OMat"}, "ground_state": {"method": "r²SCAN", "program": "dft", "energy_above_hull_meV_per_atom": 56, "magnetic_order": "none"}, "notes_on_the_results": {"notes": ["Without the coupling, neither edge is a threefold level that lies clear of the other bands, so no split-off energy is given.", "The remaining notes are on the crystal's structure and ground state.", "In r²SCAN, a gap as narrow as this crystal's is often half the real one, or less."]}, "run_times": {"this_property": ["r²SCAN+SOC single point with band energies (16 atoms, 72 k-points, with a search for the band edges over many further k-points): 12 s on 16 vCPUs (Intel Xeon)."]}}